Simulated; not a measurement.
{"formula": "Sr4AlSn8", "space_group": "Pmm2", "property": "relaxed structure and formation energy", "method": {"name": "r²SCAN", "program": "dft", "known_error": "On alloys and other crystals with few anions or none in our tests, it missed measured formation enthalpies by 0.05 eV per atom and volumes by 1.5% on average. Its competing phases and elements may have used any of our builds. Put on one zero, their energies agreed within 0.13 meV per atom in nine of ten, but about one magnetic run in fifty ended in another state."}, "notes": ["The values with spin–orbit coupling rest on a further run, with no atom moved. All the others leave it out.", "The hull is built from a list of measured and predicted phases of these elements, in the same method. Most of those were relaxed by a learned potential and then loosely by DFT, which in a few left the potential's cell as it was.", "The states at the Fermi level are averaged over about 0.1 eV.", "A label such as Sr1 counts that element's sites, in the structure's order.", "The formation energy is relative to fcc Sr (ferromagnetic in r²SCAN, unlike the real metal; the moments lower that metal by about 8 meV per Sr atom), fcc Al and grey Sn.", "Our list of phases has no other structure of this formula, so none was compared.", "r²SCAN puts grey tin, the reference for Sn, about 0.1 eV per atom too far below white tin, the metal (against the real difference in Mehl et al., arXiv:2010.07168). So a metal's formation energy can be about 0.1 eV too high for each Sn atom, as our fit to measured intermetallics also finds, with a wide scatter. That changes its energy above the hull only where elemental Sn is a competing phase."], "caution": "Some of these results are doubtful; see the notes after them.", "structure": {"cell": {"a": 4.485, "b": 4.596, "c": 19.904}, "sites": [["Sr", "1a", 0, 0, 0], ["Sr", "1b", 0, 0.5, 0.497], ["Sr", "1c", 0.5, 0, 0.2128], ["Sr", "1d", 0.5, 0.5, 0.7082], ["Al", "1a", 0, 0, 0.7766], ["Sn", "1a", 0, 0, 0.3621], ["Sn", "1a", 0, 0, 0.6428], ["Sn", "1b", 0, 0.5, 0.15], ["Sn", "1b", 0, 0.5, 0.8609], ["Sn", "1c", 0.5, 0, 0.5557], ["Sn", "1c", 0.5, 0, 0.8602], ["Sn", "1d", 0.5, 0.5, 0.0615], ["Sn", "1d", 0.5, 0.5, 0.3491]], "relaxed_in": "r²SCAN", "before_relaxation": {"source": "a calculated one from the Alexandria database", "space_group": "Pmm2", "cell": {"a": 4.548, "b": 4.755, "c": 18.711}, "sites": [["Sr", "1a", 0, 0, 0], ["Sr", "1b", 0, 0.5, 0.4855], ["Sr", "1c", 0.5, 0, 0.1989], ["Sr", "1d", 0.5, 0.5, 0.6929], ["Al", "1a", 0, 0, 0.7665], ["Sn", "1a", 0, 0, 0.3486], ["Sn", "1a", 0, 0, 0.6233], ["Sn", "1b", 0, 0.5, 0.1529], ["Sn", "1b", 0, 0.5, 0.8554], ["Sn", "1c", 0.5, 0, 0.5242], ["Sn", "1c", 0.5, 0, 0.8555], ["Sn", "1d", 0.5, 0.5, 0.0527], ["Sn", "1d", 0.5, 0.5, 0.3359]]}}, "values": {"formation_energy_eV_per_atom": -0.434, "energy_above_hull_meV_per_atom": 123, "cohesive_energy_eV_per_atom": 3.27, "band_gap_eV": 0.0, "states_at_fermi_level_per_eV_per_atom": 0.47, "unenhanced_sommerfeld_coefficient_mJ_per_K2_per_mol_of_atoms": 1.12, "density_g_per_cm3": 5.37, "volume_Å3_per_atom": 31.56, "magnetic_order": "none", "formation_energy_with_spin_orbit_eV_per_atom": -0.437, "band_gap_with_spin_orbit_eV": 0.0, "states_at_fermi_level_with_spin_orbit_per_eV_per_atom": 0.47, "dimensions_of_bonding": 3, "is_polar": true, "nearest_neighbours_Å": {"Al–Sn": 2.66, "Sn–Sn": 2.83, "Sr–Sn": 3.42}, "neighbours": {"Sr1 and Sr2": "10 Sn at 3.42 to 3.77 Å", "Sr3": "10 Sn at 3.45 to 3.79 Å", "Sr4": "10 Sn at 3.46 to 3.81 Å and 4 Al at 3.49 Å", "Al": "5 Sn (1 at 2.66, 2 at 2.79 and 2 at 2.85 Å) and 4 Sr at 3.49 Å", "Sn1 and Sn8": "4 Sn at 3.22 Å and 4 Sr at 3.53 to 3.72 Å", "Sn2": "1 Al at 2.66 Å, 2 Sn at 2.83 Å and 6 Sr (4 at 3.46 and 2 at 3.70 Å)", "Sn3, Sn5 and Sn7": "2 Sn at 2.83 to 2.85 Å (104 to 105° apart) and 6 Sr at 3.42 to 3.81 Å", "Sn4 and Sn6": "2 Al at 2.79 to 2.85 Å (107 to 108° apart), 4 Sn at 3.21 Å and 4 Sr at 3.57 to 3.80 Å"}, "lowest_mixture_of_other_formulas": [{"formula": "SrSn2", "space_group": "P6_3mc", "share_of_atoms": 0.923, "formation_energy_eV_per_atom": -0.604, "structure_is_by_analogy": true}, {"formula": "Al", "share_of_atoms": 0.077}], "energy_above_that_mixture_meV_per_atom": 123}, "notes_on_the_results": {"notes": ["DFT reaches this structure both by itself and after a learned potential has taken the relaxation's first steps. No distortion of lower symmetry was looked for, except any that an order of spins or orbitals brings, so the crystal may be unstable against one.", "The crystal's relaxation moved far from the starting structure.", "No moments survive from a start with parallel spins."]}, "run_times": {"relaxation_and_ground_state": ["The learned potential PET-MAD, first guess at the structure, which DFT may not use (13 atoms): 10 s on 4 vCPUs (AMD EPYC).", "r²SCAN single point, 4 runs (13 atoms): from 18 s (84 k-points, light settings) to 52 s (24 k-points, spin-polarised) on 4 vCPUs, summing to 2.5 min.", "r²SCAN single point (13 atoms, 216 k-points): 10 s on 16 vCPUs (AMD EPYC).", "r²SCAN relaxation, 3 runs (13 atoms): from 13 s (40 k-points, 5 steps) to 30 s (98 k-points, 6 steps) on 16 vCPUs (AMD EPYC), summing to 69 s.", "r²SCAN relaxation (13 atoms, 32 k-points, 7 steps): 34 s on 4 vCPUs (AMD EPYC).", "r²SCAN single point with band energies (13 atoms, 140 k-points, bands at 138 k-points): 33 s on 16 vCPUs (AMD EPYC).", "r²SCAN single point with density of states (13 atoms, 50 k-points, 400-point k-mesh for the density of states): 18 s on 16 vCPUs (AMD EPYC).", "r²SCAN+SOC single point with density of states (13 atoms, 50 k-points, 400-point k-mesh for the density of states): 62 s on 16 vCPUs (AMD EPYC).", "Together these used 64 vCPU-minutes."]}}